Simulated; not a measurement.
{"formula": "K3NaRe2O9", "space_group": "P6_3/mmc", "property": "refractive index and optical absorption", "method": {"name": "r²SCAN by independent particles, moved to HSE06's gap, without excitons, local fields, phonons or spin–orbit coupling", "program": "dft", "known_error": "In our tests on 54 crystals with direct gaps over 1.2 eV, it missed the refractive index measured below the gap by 3% on average, while Abbe numbers were about a quarter too high, and absorption near the edge was often only half the measured."}, "notes": ["If p, d or f levels of Re form a band edge, spin–orbit coupling mixes them, which can brighten a weak or forbidden transition, though not one that parity forbids, and can shrink the spread between polarisations.", "The onsets share the error of HSE06's gap. In our tests on 25 oxides of early transition metals to which it gave 2 to 4 eV, HSE06 missed the measured gap, mostly an edge of absorption, by 0.4 eV on average, and was usually too wide.", "The remaining notes are on the crystal's structure and ground state.", "The gap in r²SCAN is typically 20 to 30% too narrow, by our tests."], "caution": "Some of these results are doubtful; see the notes after them.", "values": {"refractive_index_at_long_wavelengths": 1.95, "electronic_permittivity": 3.8, "refractive_index_at_589_nm": 2.01, "refractive_index_at_589_nm_by_polarisation": {"across c": 2.03, "along c": 1.97}, "birefringence_at_long_wavelengths": 0.054, "birefringence_at_589_nm": 0.061, "abbe_number": 21, "onset_of_direct_absorption_at_1_per_μm_eV": 3.95, "onset_above_band_gap_eV": 0.51, "onset_of_direct_absorption_at_10_per_μm_eV": 4.26, "direct_absorption_at_589_nm_per_μm": 0, "efficiency_of_an_ideal_solar_cell_0.5_μm_thick_by_direct_absorption_percent": 0.3}, "structure": {"cell": {"a": 5.997, "c": 14.309}, "sites": [["K", "2b", 0, 0, 0.25], ["K", "4f", "1/3", "2/3", 0.1155], ["Na", "2a", 0, 0, 0], ["Re", "4f", "1/3", "2/3", 0.6488], ["O", "6h", 0.5298, 0.0596, 0.25], ["O", "12k", 0.1819, 0.3638, 0.5935]], "relaxed_in": "r²SCAN", "starting_structure": "a calculated one from the Materials Project"}, "ground_state": {"method": "r²SCAN", "program": "dft", "energy_above_hull_meV_per_atom": 0, "magnetic_order": "none"}, "notes_on_the_results": {"notes": ["Every transition is moved up by 1.12 eV, which makes the least direct gap 3.44 eV, as in HSE06. That is also its band gap.", "The transition across r²SCAN's least direct gap, at Γ, is forbidden or nearly so: its Kane energy 2|p|²/m is under 0.01 eV. The first transition at that point whose mean Kane energy is 1 eV or more lies 1.35 eV higher.", "Direct absorption that is under 1 per μm, but can still matter in a thick piece, begins at the least direct gap of 3.44 eV.", "Some polarisation reaches 1 per μm at 3.79 eV, and at 3.96 eV all of them do, a spread of 0.17 eV. By axis, it is first reached at 3.96 eV across c and 3.79 eV along c. In between, the strongest absorption falls back to 0.63 per μm, at 3.92 eV.", "Up to 10 eV, the mean ε₂, smoothed by 0.1 eV, has 5 peaks, of which the lowest in energy and the most prominent are 1.1 at 4.3 eV, 6.0 at 5.4 eV, 4.5 at 6.6 eV and 5.5 at 9.5 eV.", "Spin–orbit coupling, which is left out, narrows the least direct gap by 0.08 eV, and may move the onsets by as much."]}, "run_times": {"this_property": ["HSE06 single point with band energies (30 atoms, 32 k-points, bands at 2 k-points): 50 s on 16 vCPUs (AMD EPYC).", "r²SCAN single point with independent-particle optics (30 atoms, 50 k-points, 234 bands, k·p interpolation between the k-points): 79 s on 4 vCPUs (AMD EPYC).", "r²SCAN single point with independent-particle optics (30 atoms, 50 k-points, 1 k-point for the optics, 64 empty bands): 28 s on 4 vCPUs (AMD EPYC).", "Together these used 20 vCPU-minutes."]}}